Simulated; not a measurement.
{"property": "XPS core-level shifts at a defect", "host": "zinc-blende ZnS", "formula": "ZnS", "space_group": "F-43m", "defect": "Ti on a site of Zn", "symbol": "Ti_Zn(+2)", "charge": 2, "series": ["Core-level shifts of the host's atoms around a guest on a site of Zn in zinc-blende ZnS"], "method": "Every value is calculated by DFT, and not measured, in the plane-wave PAW program VASP 6.6.1. The cell has 216 sites, on a lattice from r²SCAN in our DFT code, with one mean-value k-point, a cutoff of 320 eV, a finer grid for the density than usual and the PAW files S_GW, Ti_sv and Zn. The start is the lowest state of this charge in an earlier search of many sites, shapes and spins, in r²SCAN and HSE06. Its relaxation is in the meta-GGA r²SCAN, as a closed shell. That state's bonds, charges and core levels are used to choose at most three atoms, within 5.5 Å of the defect. On that structure, r²SCAN, the screened hybrid HSE06 and the GGA PBEsol give each one's binding energy as the difference of two total energies (ΔSCF), without and with a whole core hole. Its electron leaves the cell, the valence electrons relax, and the atoms and the other core electrons are held. The hole has no spin, and there is no spin–orbit coupling. Such an energy holds a constant of the PAW file, so only its shift is given, from a reference in the same supercell. Our own code aligns each cell with the perfect one by its far atoms' core levels, and takes out the potential of a charged defect's images, as Kumagai and Oba's point charges (Phys. Rev. B 89, 195205) in the crystal's calculated static permittivity. Bader charges are from critic2, with the smooth valence density summed in the whole density's basins, so they can differ from all-electron ones. The warm-ups start from neutral atoms' density, which in a charged cell draws a harmless warning from VASP's mixer (BRMIX).", "definitions": "A positive shift is to a higher binding energy. It's that between two peaks of one sample, with one Fermi level, in the limit of few defects. A defect that moves the Fermi level also moves all the peaks together, which isn't counted. A charged defect's own potential is counted, with no screening by free carriers or by a nearby defect of the other sign. The initial-state part is from the Kohn–Sham core level in the ground state, and the screening part is the rest, which is negative where the electrons screen the hole better than at the reference. The final state is the one that an SCF with a closed shell reached, and there are no satellites, widths or intensities. Few atoms lie beside a dilute defect, so a shift doesn't show that its peak could be seen. A small v is a vacancy.", "lab_check": "This method missed its lab check, whose mark was a mean miss of 25%. On 36 shifts of a host's atom with one or two known bonds changed, r²SCAN's mean miss was 0.63 eV, or 56% of the measured shifts' mean size (59% in HSE06 and 52% in PBEsol). Of the 34 that were measured at 0.3 eV or more, it gave 33 the right sign and 1 almost no shift, but it gave the smaller shift of Si–H in silicon the wrong sign. All are lines of O, C, Si, Ge or As, so no metal's line was checked, and none was measured at a lone defect in a bulk crystal. They are of the same bond at a surface, at an interface or in a film, where its strain, screening and charge differ. Our shift was too large in 13 of the 14 where our defect was charged (mostly O–H), and too small in 15 of the 22 where it was neutral. On 6 shifts between two forms of a guest, mostly in heavily doped or implanted samples, r²SCAN's mean miss was 2.55 eV (89%), with every sign right. Most of that miss is from two shifts in SiO₂ between forms of opposite charge, which it made about 2.5 times too large.", "known_error": "In our tests in r²SCAN, a cell about twice as large moved 35 shifts at 16 charged defects by a mean 0.02 eV (1.5% of their mean size) and at most 0.08, and 12 shifts at 6 neutral ones by a mean 0.04 eV (6%) and at most 0.15, at a deep defect in silicon. A cutoff of 600 eV with harder PAW files for the light elements moved 20 shifts by a mean 0.01 eV (0.7%). Like atoms' core levels in the perfect cells differ by up to 0.04 eV, and mostly by under 0.01, so a shift of under 0.1 eV means little. Searching 47 defects again, with three times the random moves, found a state that was over 0.1 eV lower at 5 of their 154 stable charges (3%), all in oxides.", "notes": ["Ti's own line isn't given, as this defect is the reference for Ti's other forms in this crystal.", "In our tests on a few gas molecules, the frozen core of this PAW file for S made S 2p shifts about 6% larger than all-electron ΔSCF's in PySCF."], "lines": [{"line": "S 2p", "atom": "S5", "which": "the S whose bonds the defect changes most, or one of several such, which is on or near a site of its own, 2.3 Å from the nearest part of the defect", "neighbours_in_r²SCAN": "1 Ti at 2.29 Å and 3 Zn at 2.46 Å", "Bader_charge_in_r²SCAN_e": -0.96, "against": "the line of S in the perfect crystal", "shift_eV": {"r²SCAN": 1.1, "HSE06": 1.22, "PBEsol": 0.99}, "agreement_between_methods": "The three methods agree on the sign. They span 0.23 eV, or 21% of their mean size.", "parts_in_r²SCAN_eV": {"initial_state": 1.29, "screening": -0.19}, "alignment_and_images_included_in_r²SCAN_eV": 0.58, "reference_sites_in_r²SCAN": [{"neighbours": "4 Zn at 2.33 Å", "Bader_charge_e": -0.94}]}, {"line": "Zn 2p", "atom": "Zn11", "which": "of the Zn at and around the defect, the one with the largest initial-state shift, which is on or near a site of its own, 3.9 Å from the nearest part of the defect", "neighbours_in_r²SCAN": "4 S at 2.30 to 2.46 Å", "Bader_charge_in_r²SCAN_e": 0.94, "against": "the line of Zn in the perfect crystal", "shift_eV": {"r²SCAN": 0.85, "HSE06": 0.88, "PBEsol": 0.8}, "agreement_between_methods": "The three methods agree on the sign. They span 0.08 eV, or 9% of their mean size.", "parts_in_r²SCAN_eV": {"initial_state": 0.89, "screening": -0.04}, "alignment_and_images_included_in_r²SCAN_eV": 0.57, "reference_sites_in_r²SCAN": [{"neighbours": "4 S at 2.33 Å", "Bader_charge_e": 0.94}]}], "structure_in_r²SCAN": {"shape": "One Ti lies on a 4-fold site of Zn, with 4 S at 2.29 Å.", "largest_force_eV_per_Å": 0.01, "triplet_above_the_closed_shell_at_this_structure_and_k_point_eV": 1.36, "nearest_and_most_shifted_atoms": {"columns": "atom, x, y and z (Å from the defect's middle), Bader charge (e), and initial-state shift (eV; S 2p and Zn 2p) from its own site in the perfect crystal, or for one of the defect's own atoms from its reference", "rows": ["Ti1 0.000 0.000 0.000 +1.78 –", "S2 -1.323 -1.324 1.323 -0.96 +1.28", "S3 1.323 1.321 1.326 -0.96 +1.28", "S4 1.322 -1.327 -1.322 -0.96 +1.28", "S5 -1.326 1.322 -1.323 -0.96 +1.29", "Zn6 0.063 2.754 -2.755 +0.94 +0.89", "Zn7 2.754 0.063 -2.754 +0.94 +0.89", "Zn8 2.756 2.755 -0.065 +0.94 +0.89", "Zn9 -2.758 2.753 0.067 +0.94 +0.89", "Zn10 -0.068 2.754 2.759 +0.94 +0.89", "Zn11 -2.758 -0.068 -2.755 +0.94 +0.89", "Zn12 2.756 -0.069 2.758 +0.94 +0.89", "Zn13 -2.757 0.063 2.757 +0.94 +0.89", "Zn14 2.755 -2.759 0.067 +0.94 +0.89", "Zn15 -0.068 -2.759 -2.756 +0.94 +0.89", "Zn16 0.065 -2.759 2.758 +0.94 +0.89"]}, "primitive_cell_Å": ["2.6951 -2.6951 0.0000", "-2.6951 0.0000 -2.6951", "2.6951 2.6951 0.0000"], "supercell_matrix": [[-3, 0, 3], [-3, 0, -3], [-3, -6, -3]], "nearest_image_Å": 16.2}, "run_times": ["r²SCAN relaxation in VASP, with core levels and a triplet's single point (216 atoms): 2,301 s on 16 vCPUs (AMD EPYC).", "r²SCAN relaxation of the perfect cell in VASP, with core levels (216 atoms): 794 s on 16 vCPUs (Intel Xeon).", "r²SCAN single point in VASP, and its Bader charges in critic2, 2 runs (216 atoms): 1,224 to 1,267 s each on 16 vCPUs (AMD EPYC, Intel Xeon).", "r²SCAN single points without a core hole and with each, in VASP, from a semilocal warm-up, 3 runs (216 atoms): 1,336 to 2,605 s each on 16 vCPUs (AMD EPYC, Intel Xeon).", "HSE06 single point without a core hole, in VASP, from a semilocal warm-up, 2 runs (216 atoms): 3,442 to 4,425 s each on 16 vCPUs (AMD EPYC, Intel Xeon).", "HSE06 single point with a core hole, in VASP, from a semilocal warm-up, 4 runs (216 atoms): 3,780 to 5,381 s each on 16 vCPUs (AMD EPYC, Intel Xeon).", "PBEsol single points without a core hole and with each, in VASP, from a semilocal warm-up, 3 runs (216 atoms): 1,178 to 1,592 s each on 16 vCPUs (AMD EPYC, Intel Xeon).", "PBEsol single point without a core hole, in VASP, from a semilocal warm-up (216 atoms): 475 s on 16 vCPUs (AMD EPYC)."]}